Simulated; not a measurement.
{"formula": "GdFeO3", "space_group": "Pnma", "property": "the elastic constants, and the bulk, shear and Young's moduli", "method": {"name": "small strains, starting from the crystal as relaxed in PBE", "program": "our DFT code", "run_in": "PBE", "as_run": ["Our DFT code strained the relaxed crystal, in PBE."], "in_general": "The cell is strained slightly along each independent direction, its atoms are relaxed, and the elastic constants are read from the stresses, in the ground state's own method and magnetic order. The moduli are Hill's means for a dense polycrystal at 0 K. They say how a perfect crystal gives at first, and nothing of when it yields or breaks. Our DFT code, VASP or ABINIT gives the forces and stresses, and our own scripts fit the constants to them. Outside our DFT code they also relax the atoms, and they correct VASP's stress for its cutoff."}, "notes": ["Our DFT code strained the relaxed crystal, in PBE."], "structure": {"cell": {"a": 5.678, "b": 7.693, "c": 5.351}, "sites": [["Gd", "4c", 0.0682, 0.25, 0.4817], ["Fe", "4a", 0, 0, 0], ["O", "4c", 0.4645, 0.25, 0.6059], ["O", "8d", 0.1963, 0.5547, 0.6961]], "relaxed_in": "PBE", "starting_structure": "a measured one from the Crystallography Open Database"}, "values": {"bulk_modulus_in_GPa": 165, "shear_modulus_in_GPa": 68, "Young's_modulus_in_GPa": 180}, "notes_on_the_results": {"notes": ["Elastic constants in GPa (atoms relaxed under strains of about 1%, x along a and y in the plane of a and b): C₁₁ = 251, C₁₂ = 135, C₁₃ = 123, C₂₂ = 228, C₂₃ = 117, C₃₃ = 257, C₄₄ = 75.0, C₅₅ = 56.0, C₆₆ = 98.6.", "A polycrystal, by Hill's mean: bulk modulus 165 GPa, shear modulus 68.2 GPa, Young's modulus 180 GPa, Poisson's ratio 0.32."]}, "run_times": {"this_calculation": ["Our DFT code, PBE relaxation in a fixed cell for the elastic constants, 7 runs (20 atoms, 240 k-points, spin-polarised): from 55 s (1 step) to 11 min (6 steps) on 16 vCPUs, summing to 46 min."]}}